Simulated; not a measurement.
{"formula": "SrCaO2", "space_group": "R-3m", "property": "lattice thermal conductivity", "of": {"temperature_K": 300}, "method": {"name": "the phonons' Boltzmann equation with three-phonon, four-phonon and isotope scattering, and wave-like tunnelling between branches, on forces from r²SCAN", "program": "The DFT code, phono3py 4.13 and FourPhonon 1.3, with our own scripts for the force constants", "known_error": "In our test of r²SCAN near 300 K on 44 crystals that are bonded in three dimensions, it lay typically 13% above single crystals' measured values and 50% above polycrystals', and one in ten was off by a factor of 2."}, "notes": ["Sr and Ca are ordered here on sites with like surroundings, over which a real sample may mix them at random. The conductivity is the ordered model's. Scattering by disorder is left out, so the disordered alloy's may be several times lower, above all where it mixes unlike masses.", "The conductivity is a mean over directions, for the perfect lattice as it is at 0 K, whether or not that survives to this temperature.", "The force constants were fitted to the forces in 108 randomly displaced supercells, with Born charges found by perturbation theory with r²SCAN.", "The strongest bonds set the cubic forces' share, which says little of a loosely held atom.", "The carriers' medians are weighted by the heat that each mode carries, and that of the free path needn't be the product of the other two. These medians follow whichever modes still carry the heat, so more scattering can raise them.", "Branches are counted from the lowest at each wavevector.", "The phonons' mesh has 3,249 wavevectors, and a listed mode's share of the heat is that of all its equivalent wavevectors together. The modes nearest Γ also stand for the longer waves that the mesh misses, so their shares, and those of the lowest frequencies, depend on the mesh.", "Tunnelling between branches is in the conductivity, and is left out of the shares of the heat and of the medians.", "The grains' walls are taken to scatter every phonon. The values by axis within one grain have the bulk crystal's tunnelling.", "Wavevectors q are in the reciprocal axes of the conventional cell.", "The remaining notes are on the crystal's structure and ground state.", "The gap in r²SCAN is typically 20 to 30% too narrow, by our tests."], "caution": "The crystal's structure or ground state is in some doubt; see the notes after the results.", "values": {"conductivity_W_per_m_K": 8.5, "conductivity_by_axis_W_per_m_K": {"a": 8.6, "b": 8.6, "c": 8.4}, "isotopically_pure_conductivity_W_per_m_K": 8.6, "conductivity_in_100_nm_grains_W_per_m_K": 5.8, "conductivity_by_axis_within_one_100_nm_grain_W_per_m_K": {"a": 6.2, "b": 6.2, "c": 4.8}, "frequency_below_which_heat_is_carried_in_100_nm_grains_cm-1": {"50%": 114, "90%": 279}, "percent_of_heat_by_the_lowest_three_branches_in_100_nm_grains": 69, "lattice_thermal_diffusivity_mm2_per_s": 3.7, "isochoric_heat_capacity_MJ_per_m3_K": 2.34, "heat_carriers": {"median_free_path_nm": 32, "median_speed_km_per_s": 3.4, "median_lifetime_ps": 8.3, "percent_of_heat_capacity_that_carries_half_the_heat": 1.4}, "frequency_below_which_heat_is_carried_cm-1": {"50%": 85, "90%": 236}, "percent_of_heat_by_frequency_cm-1": {"0 to 50": 25, "50 to 100": 33, "100 to 150": 17, "150 to 200": 10, "200 to 250": 6, "250 to 300": 3, "300 to 350": 2, "over 350": 4}, "percent_of_heat_by_branch": {"1": 23, "2": 30, "3": 25, "4": 6, "5": 6, "6": 2, "7 to 12": 8}, "modes_that_carry_the_most_heat": [{"branch": 1, "at": "q = (1/19, 0, 1/3)", "equivalent_wavevectors": 6, "frequency_cm-1": 33, "speed_km_per_s": 3.7, "lifetime_ps": 120, "percent_of_heat": 4.0}, {"branch": 3, "at": "q = (1/19, 0, 0)", "equivalent_wavevectors": 6, "frequency_cm-1": 38, "speed_km_per_s": 6.5, "lifetime_ps": 36, "percent_of_heat": 3.8}, {"branch": 1, "at": "q = (0, 1/19, 1/3)", "equivalent_wavevectors": 6, "frequency_cm-1": 34, "speed_km_per_s": 3.9, "lifetime_ps": 100, "percent_of_heat": 3.6}, {"branch": 3, "at": "q = (0, 0, 1/3)", "equivalent_wavevectors": 2, "frequency_cm-1": 43, "speed_km_per_s": 6.7, "lifetime_ps": 73, "percent_of_heat": 3.4}, {"branch": 2, "at": "q = (1/19, 0, 1/3)", "equivalent_wavevectors": 6, "frequency_cm-1": 34, "speed_km_per_s": 3.8, "lifetime_ps": 52, "percent_of_heat": 1.8}, {"branch": 1, "at": "q = (1/19, 0, 0)", "equivalent_wavevectors": 6, "frequency_cm-1": 22, "speed_km_per_s": 3.8, "lifetime_ps": 50, "percent_of_heat": 1.8}, {"branch": 3, "at": "q = (0, 1/19, 1/3)", "equivalent_wavevectors": 6, "frequency_cm-1": 57, "speed_km_per_s": 6.4, "lifetime_ps": 18, "percent_of_heat": 1.8}, {"branch": 2, "at": "q = (1/19, 1/19, 2/3)", "equivalent_wavevectors": 12, "frequency_cm-1": 62, "speed_km_per_s": 3.6, "lifetime_ps": 32, "percent_of_heat": 1.4}], "heat_capacity_weighted_anharmonic_linewidth_percent_of_frequency": 2.4, "cubic_forces_at_classical_thermal_displacements_percent_of_harmonic": 15, "four_phonon_percent_of_heat_carrying_phonons_scattering": 7, "tunnelling_percent_of_conductivity": 2}, "structure": {"cell": {"a": 3.517, "c": 17.289}, "sites": [["Sr", "3a", 0, 0, 0], ["Ca", "3b", 0, 0, 0.5], ["O", "6c", 0, 0, 0.2452]], "relaxed_in": "r²SCAN", "starting_structure": "a calculated one from the Alexandria database"}, "ground_state": {"method": "r²SCAN", "program": "dft", "energy_above_hull_meV_per_atom": 28, "magnetic_order": "none"}, "notes_on_the_results": {"notes": ["The conductivity would be 8% higher without four-phonon scattering, and unchanged in the relaxation-time approximation.", "Our own correction for the longest sound waves, which phono3py's mesh samples poorly, gives 10% of the conductivity.", "Tunnelling isn't calculated again for the mean values without four-phonon scattering, with one isotope of each element and in grains, but is held at 0.19 W/(m K).", "By the fitted force constants, the lowest optical mode at Γ is 140 cm⁻¹, moving the atoms mostly perpendicular to c, with 58% of its kinetic energy on Ca and 39% on Sr; and the lowest mode of the waves that double the cell, at q = (0, 0, 3/2), is 87 cm⁻¹, moving the atoms mostly perpendicular to c, with 94% of its kinetic energy on Sr.", "A separate calculation of its harmonic spectrum, by frozen waves, found no imaginary mode at its own wavevectors.", "The remaining notes are on the crystal's structure and ground state.", "Learned potentials relaxed some other structures of this formula and put them higher, and DFT didn't calculate them, so one may still be lower."]}, "run_times": {"this_property": ["Drawing of randomly displaced supercells: 1 s on 4 vCPUs (Intel Xeon).", "r²SCAN single point, 112 runs: from 6 s (16 atoms, 2×2×2 k-mesh) to 23 s (32 atoms, 18 k-points) on 4 vCPUs (AMD EPYC), summing to 19 min.", "r²SCAN DFPT permittivity and Born charges with their ground state (4 atoms, 196 k-points, further k-points of its own for the field's response): 8 s on 4 vCPUs (AMD EPYC).", "phono3py and FourPhonon, phonon Boltzmann transport with three-phonon scattering and randomly sampled four-phonon processes, after a fit of force constants to given forces (4 atoms, 3,249 three-phonon q-points): 3.1 min on 16 vCPUs (AMD EPYC).", "Together these used 2.1 vCPU-hours."]}}